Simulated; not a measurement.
{"formula": "SrGa2Al2", "space_group": "P4/nmm", "property": "relaxed structure and formation energy", "method": {"name": "r²SCAN", "program": "dft", "known_error": "On alloys and other crystals with few anions or none in our tests, it missed measured formation enthalpies by 0.05 eV per atom and volumes by 1.5% on average. Its competing phases and elements may have used any of our builds. Put on one zero, their energies agreed within 0.13 meV per atom in nine of ten, but about one magnetic run in fifty ended in another state."}, "notes": ["A learned potential took the relaxation's first steps, and DFT finished it. No distortion of lower symmetry was looked for, except any that an order of spins or orbitals brings, so the crystal may be unstable against one.", "The hull is built from a list of measured and predicted phases of these elements, in the same method. Most of those were relaxed by a learned potential and then loosely by DFT, which in a few left the potential's cell as it was.", "The states at the Fermi level are averaged over about 0.1 eV.", "A label such as Ga1 counts that element's sites, in the structure's order.", "The formation energy is relative to fcc Sr (ferromagnetic in r²SCAN, unlike the real metal; the moments lower that metal by about 8 meV per Sr atom), α-Ga and fcc Al."], "structure": {"origin_choice": 2, "cell": {"a": 4.419, "c": 10.866}, "sites": [["Sr", "2c", 0.25, 0.25, 0.2456], ["Ga", "2a", 0.75, 0.25, 0], ["Ga", "2c", 0.25, 0.25, 0.6351], ["Al", "2b", 0.75, 0.25, 0.5], ["Al", "2c", 0.25, 0.25, 0.8704]], "relaxed_in": "r²SCAN", "before_relaxation": {"source": "a calculated one from the Alexandria database", "space_group": "P4/nmm", "origin_choice": 2, "cell": {"a": 4.441, "c": 10.997}, "sites": [["Sr", "2c", 0.25, 0.25, 0.2479], ["Ga", "2a", 0.75, 0.25, 0], ["Ga", "2c", 0.25, 0.25, 0.6339], ["Al", "2b", 0.75, 0.25, 0.5], ["Al", "2c", 0.25, 0.25, 0.8687]]}}, "values": {"formation_energy_eV_per_atom": -0.407, "energy_above_hull_meV_per_atom": 27, "cohesive_energy_eV_per_atom": 3.34, "band_gap_eV": 0.0, "states_at_fermi_level_per_eV_per_atom": 0.19, "unenhanced_sommerfeld_coefficient_mJ_per_K2_per_mol_of_atoms": 0.44, "density_g_per_cm3": 4.4, "volume_Å3_per_atom": 21.22, "magnetic_order": "none", "dimensions_of_bonding": 3, "is_polar": false, "nearest_neighbours_Å": {"Ga–Al": 2.56, "Sr–Al": 3.37}, "neighbours": {"Sr": "8 Al (4 at 3.37 and 4 at 3.54 Å) and 8 Ga (4 at 3.38 and 4 at 3.46 Å)", "Ga1": "4 Al at 2.62 Å, 4 Ga at 3.12 Å and 4 Sr at 3.46 Å [distorted cuboctahedron]", "Ga2": "5 Al (1 at 2.56 and 4 at 2.65 Å) and 4 Sr at 3.38 Å", "Al1": "4 Ga at 2.65 Å, 4 Al at 3.12 Å and 4 Sr at 3.54 Å [distorted cuboctahedron]", "Al2": "5 Ga (1 at 2.56 and 4 at 2.62 Å) and 4 Sr at 3.37 Å"}, "lowest_mixture_of_other_formulas": [{"formula": "Sr2Ga3Al5", "space_group": "Ibam", "share_of_atoms": 0.75, "formation_energy_eV_per_atom": -0.38, "structure_is_from": "Alexandria"}, {"formula": "Sr2Ga7Al", "space_group": "P-4m2", "share_of_atoms": 0.25, "formation_energy_eV_per_atom": -0.462, "structure_is_from": "Alexandria"}], "energy_above_that_mixture_meV_per_atom": -6}, "notes_on_the_results": {"notes": ["The crystal lies 27 meV per atom above another structure of this formula, one from the Materials Project in space group I4/mmm. That structure has a formation energy of −0.433 eV per atom and 20.9 Å³ per atom, and is listed with 5 atoms in its primitive cell. On its own mesh of k-points, that structure's gap is zero in r²SCAN.", "No moments survive from a start with parallel spins.", "It has no gap, as the valence and conduction bands overlap, by at least 0.68 eV."]}, "run_times": {"relaxation_and_ground_state": ["The learned potential PET-MAD, first guess at the structure, which DFT may not use (10 atoms): 11 s on 4 vCPUs (AMD EPYC).", "r²SCAN single point, 4 runs (10 atoms): from 11 s (75 k-points, spin-polarised) to 19 s (144 k-points, light settings) on 4 vCPUs (Intel Xeon), summing to 64 s.", "r²SCAN relaxation (10 atoms, 196 k-points, 5 steps): 8 s on 16 vCPUs (Intel Xeon).", "r²SCAN single point with band energies, 2 runs (10 atoms, 200 k-points): 11 s (bands at 349 k-points) and 19 s (bands at 121 k-points) on 16 vCPUs (Intel Xeon).", "r²SCAN single point with band energies, 2 runs (10 atoms, 200 k-points): 20 s (bands at 56 k-points) and 25 s (bands at 58 k-points) on 4 vCPUs (Intel Xeon).", "Together these used 18 vCPU-minutes."]}}